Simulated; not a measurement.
{"formula": "CsAu(NH3)", "space_group": "C2/c", "property": "band gap", "method": {"name": "HSE06, without phonons or spin–orbit coupling, but for the values that name the coupling", "program": "dft", "known_error": "In our tests on 150 semiconductors to which it gave 1 to 4 eV, HSE06 missed the measured gap by 0.3 eV on average, and was up to about 1 eV too narrow in ionic ones."}, "notes": ["HSE06's band edges were sought on its k-mesh, at points where the ground state's bands lie at or near their edges, and where its own levels pointed to a narrower gap. So a place that symmetry doesn't fix is usually taken from those bands, and is only rough.", "The change that spin–orbit coupling makes to the gap is from HSE06 made self-consistent with it.", "Coordinates of k are in the reciprocal axes of the conventional cell."], "structure": {"cell": {"a": 7.623, "b": 7.007, "c": 16.654, "beta": 103.5}, "sites": [["Cs", "8f", 0.0717, 0.1258, 0.3949], ["Au", "8f", 0.102, 0.3753, 0.951], ["N", "8f", 0.2222, 0.519, 0.2489], ["H", "8f", 0.1695, 0.4542, 0.7991], ["H", "8f", 0.2466, 0.376, 0.2493], ["H", "8f", 0.1207, 0.4554, 0.6975]], "relaxed_in": "r²SCAN", "starting_structure": "a measured one from the Crystallography Open Database"}, "values": {"band_gap_eV": 1.1, "gap_type": "indirect", "valence_top_at": "zone-boundary point k = (0.5, 0.5, −0.5)", "conduction_bottom_at": "near k = (0.33, 0.33, −0.67)", "least_direct_gap_eV": 1.16, "least_direct_gap_at": "zone-boundary point k = (0.5, 0.5, 0)", "band_gap_with_spin_orbit_eV": 1.08, "least_direct_gap_with_spin_orbit_eV": 1.16}, "ground_state": {"method": "r²SCAN", "program": "dft", "energy_above_hull_meV_per_atom": 12, "band_gap_eV": 1.09, "band_gap_with_spin_orbit_eV": 1.06, "magnetic_order": "none"}, "notes_on_the_results": {"notes": ["At their nearest, the two edges' k-points lie 0.23 Å⁻¹ apart."]}, "run_times": {"this_property": ["HSE06 single point with band energies (24 atoms, 48 k-points, bands at 3 k-points): 33 s on 32 vCPUs (AMD EPYC).", "HSE06 single point with band energies (24 atoms, 15 k-points, bands at 3 k-points): 24 s on 16 vCPUs (AMD EPYC).", "HSE06+SOC single point with band energies (24 atoms, 15 k-points, bands at 3 k-points): 1.8 min on 32 vCPUs (AMD EPYC).", "Together these used 82 vCPU-minutes."]}}